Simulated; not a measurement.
{"formula": "Tl2TcClF5", "space_group": "I4mm", "property": "orbital make-up of the electronic states", "method": {"name": "r²SCAN, with Löwdin's projections of the states", "program": "our DFT code", "known_error": "In our tests on 61 crystals, our DFT code and VASP agreed within 0.05 eV on a centre and 1 point on a share nine times in ten, but another choice of orbitals often changes a share by 10 to 60% of itself, and typically moves a centre by 0.1 eV, or by 0.3 for an early metal's d and 0.7 for a metal's p."}, "notes": ["Our DFT code projects the states on free atoms' orbitals, made orthogonal by Löwdin's method, and our own script averages over energy, so counts and shares are approximate.", "A shell's centre is the mean energy of the middle 80% of its filled states, over all its element's atoms, and its marks are the means around their 10% and 90% points. Its count includes its share of the bonds, so a formally empty shell has one too.", "What a shell has below the lowest energy that is counted, as in the 2s bands of N, O and F, is left out, so its count can be short.", "Energies are from the valence-band top, and states are counted down to −12 eV, or −17 for Tl 6s. A shell may have gaps between its marks, so its centre is a mean and needn't be a level. Weight in a distant band can pull a mark far out, and the centre too.", "The shares of the highest filled and the lowest empty state are means over any states that are degenerate with them. Those within 0.3 eV can differ, since a flatter band nearby can outweigh that state.", "The rest of the states lies in shells that aren't named, such as most elements' outer s, or in no orbital, as between the atoms. Most metals' empty p shells aren't projected on, so their neighbours' counts and shares take in part of that weight.", "These states are calculated without spin–orbit coupling, which would split Tl 6p.", "The remaining notes are on the crystal's structure and ground state.", "With spin–orbit coupling a gap in r²SCAN is usually too narrow, so it needn't be nearer the real one than the gap without.", "r²SCAN can choose the wrong magnetic order, or give one to a crystal that really has none."], "caution": "The crystal's structure or ground state is in some doubt; see the notes after the results.", "values": {"filled_shells": {"Tl 6s": {"electrons_per_atom": 1.9, "centre_eV": -3.09, "lower_mark_eV": -5.4, "upper_mark_eV": -1.4}, "Tl 6p": {"electrons_per_atom": 0.4, "centre_eV": -3.74, "lower_mark_eV": -5.6, "upper_mark_eV": -1.2}, "Tc 4d": {"electrons_per_atom": 4.6, "centre_eV": -3.24, "lower_mark_eV": -6.0, "upper_mark_eV": -0.1}, "Cl 3p": {"electrons_per_atom": 5.3, "centre_eV": -2.45, "lower_mark_eV": -4.7, "upper_mark_eV": -1.1}, "F 2p": {"electrons_per_atom": 5.5, "centre_eV": -4.02, "lower_mark_eV": -5.7, "upper_mark_eV": -2.5}}, "shares_within_0.3_eV_of_the_valence_band_top_percent": {"Tc 4d": 59, "F 2p": 27, "Cl 3p": 9, "Tl 6s": 2, "Tl 6p": 2, "the rest": 1}, "shares_within_0.3_eV_of_the_conduction_band_bottom_percent": {"Tc 4d": 80, "F 2p": 14, "Cl 3p": 2, "Tl 6p": 2, "the rest": 1}, "shares_of_the_highest_filled_state_percent": {"Tc 4d": 49, "F 2p": 23, "Cl 3p": 21, "Tl 6s": 6, "the rest": 1}, "shares_of_the_lowest_empty_state_percent": {"Tc 4d": 81, "F 2p": 13, "Cl 3p": 3, "Tl 6p": 3, "the rest": 1}}, "structure": {"cell": {"a": 6.467, "c": 8.357}, "sites": [["Tl", "4b", 0, 0.5, 0], ["Tc", "2a", 0, 0, 0.2481], ["Cl", "2a", 0, 0, 0.9665], ["F", "2a", 0, 0, 0.4794], ["F", "8c", 0.2124, 0.2124, 0.2501]], "relaxed_in": "r²SCAN", "starting_structure": "a calculated one from the Alexandria database"}, "ground_state": {"method": "r²SCAN", "program": "our DFT code", "energy_above_hull_meV_per_atom": 34, "magnetic_order": "antiferromagnetic"}, "notes_on_the_results": {"notes": ["The remaining notes are on the crystal's structure and ground state.", "Without a U, the gap in r²SCAN of a compound with moments on an open d shell can be several times too narrow."]}, "run_times": {"this_property": ["Our DFT code, r²SCAN single point with density of states (18 atoms, 48 k-points, 567-point k-mesh for the density of states, spin-polarised): 32 s on 16 vCPUs (Intel Xeon)."]}}